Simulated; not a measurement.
{"formula": "C7H5N", "space_group": "C2/c", "property": "orbital make-up of the electronic states", "method": {"name": "r²SCAN+rVV10, with Löwdin's projections of the states", "program": "our DFT code", "known_error": "In our tests on 61 crystals, our DFT code and VASP agreed within 0.05 eV on a centre and 1 point on a share nine times in ten, but another choice of orbitals often changes a share by 10 to 60% of itself, and typically moves a centre by 0.1 eV, or by 0.3 for an early metal's d and 0.7 for a metal's p."}, "notes": ["Our DFT code projects the states on free atoms' orbitals, made orthogonal by Löwdin's method, and our own script averages over energy, so counts and shares are approximate.", "A shell's centre is the mean energy of the middle 80% of its filled states, over all its element's atoms, and its marks are the means around their 10% and 90% points. Its count includes its share of the bonds, so a formally empty shell has one too.", "What a shell has below the lowest energy that is counted, as in the 2s bands of N, O and F, is left out, so its count can be short.", "Energies are from the valence-band top, and states are counted down to −12 eV. A shell may have gaps between its marks, so its centre is a mean and needn't be a level. Weight in a distant band can pull a mark far out, and the centre too.", "The shares of the highest filled and the lowest empty state are means over any states that are degenerate with them. Those within 0.3 eV can differ, since a flatter band nearby can outweigh that state.", "The rest of the states lies in shells that aren't named, such as most elements' outer s, or in no orbital, as between the atoms.", "The remaining notes are on the crystal's structure and ground state.", "In a crystal of molecules, the gap in r²SCAN+rVV10 was typically 35 to 45% narrower than by G₀W₀ in our tests."], "structure": {"cell": {"a": 9.598, "b": 8.637, "c": 7.069, "beta": 118.33}, "sites": [["C", "4e", 0, 0.0679, 0.25], ["C", "4e", 0, 0.2079, 0.25], ["C", "4e", 0, 0.3721, 0.25], ["C", "8f", 0.1305, 0.3836, 0.7934], ["C", "8f", 0.1369, 0.4563, 0.2949], ["H", "4e", 0, 0.9426, 0.25], ["H", "8f", 0.2368, 0.3178, 0.8299], ["H", "8f", 0.2472, 0.3983, 0.3337], ["N", "4e", 0, 0.6975, 0.25]], "relaxed_in": "r²SCAN+rVV10", "starting_structure": "a measured one from the Crystallography Open Database"}, "values": {"filled_shells": {"C 2p": {"electrons_per_atom": 2.8, "centre_eV": -4.06, "lower_mark_eV": -9.2, "upper_mark_eV": -0.5}, "H 1s": {"electrons_per_atom": 0.7, "centre_eV": -5.77, "lower_mark_eV": -9.5, "upper_mark_eV": -2.8}, "N 2p": {"electrons_per_atom": 3.6, "centre_eV": -3.01, "lower_mark_eV": -8.8, "upper_mark_eV": -0.4}}, "shares_within_0.3_eV_of_the_valence_band_top_percent": {"C 2p": 82, "N 2p": 15, "H 1s": 1, "the rest": 3}, "shares_within_0.3_eV_of_the_conduction_band_bottom_percent": {"C 2p": 77, "N 2p": 19, "the rest": 4}, "shares_of_the_highest_filled_state_percent": {"C 2p": 93, "N 2p": 6}, "shares_of_the_lowest_empty_state_percent": {"C 2p": 80, "N 2p": 17, "the rest": 4}}, "ground_state": {"method": "r²SCAN+rVV10", "program": "our DFT code", "energy_above_hull_meV_per_atom": 366, "magnetic_order": "none"}, "notes_on_the_results": {"notes": ["The remaining notes are on the crystal's structure and ground state.", "Its volume ends 9% smaller than in the measured structure from which it began. The calculation leaves out thermal and zero-point expansion."]}, "run_times": {"this_property": ["Our DFT code, r²SCAN+rVV10 single point with density of states (26 atoms, 4×4×4 k-mesh, 9×9×9 k-mesh for the density of states): 15 s on 16 vCPUs (AMD EPYC)."]}}